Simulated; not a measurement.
{"formula": "Cs3HgI3", "space_group": "R-3", "property": "orbital make-up of the electronic states", "method": {"name": "r²SCAN+rVV10, with Löwdin's projections of the states", "program": "our DFT code", "known_error": "In our tests on 61 crystals, our DFT code and VASP agreed within 0.05 eV on a centre and 1 point on a share nine times in ten, but another choice of orbitals often changes a share by 10 to 60% of itself, and typically moves a centre by 0.1 eV, or by 0.3 for an early metal's d and 0.7 for a metal's p."}, "notes": ["Our DFT code projects the states on free atoms' orbitals, made orthogonal by Löwdin's method, and our own script averages over energy, so counts and shares are approximate.", "A shell's centre is the mean energy of the middle 80% of its filled states, over all its element's atoms, and its marks are the means around their 10% and 90% points. Its count includes its share of the bonds, so a formally empty shell has one too.", "Energies are from the valence-band top, and states are counted down to −17 eV. A shell may have gaps between its marks, so its centre is a mean and needn't be a level. Weight in a distant band can pull a mark far out, and the centre too.", "The shares of the highest filled and the lowest empty state are means over any states that are degenerate with them. Those within 0.3 eV can differ, since a flatter band nearby can outweigh that state.", "The empty d shell of Cs isn't projected on, so the other atoms' shares take in part of that weight.", "These states are calculated without spin–orbit coupling, which would split Cs 5p, Hg 5d and I 5p.", "The remaining notes are on the crystal's structure and ground state.", "The gap in r²SCAN+rVV10 is typically 20 to 30% too narrow, by our tests.", "With spin–orbit coupling a gap in r²SCAN+rVV10 is usually too narrow, so it needn't be nearer the real one than the gap without."], "caution": "Some of these results are doubtful; see the notes after them.", "values": {"filled_shells": {"Cs 5p": {"electrons_per_atom": 6.0, "centre_eV": -7.17, "lower_mark_eV": -7.3, "upper_mark_eV": -7.1}, "Hg 5d": {"electrons_per_atom": 10.0, "centre_eV": -4.65, "lower_mark_eV": -4.7, "upper_mark_eV": -4.6}, "I 5p": {"electrons_per_atom": 5.8, "centre_eV": -0.56, "lower_mark_eV": -0.9, "upper_mark_eV": -0.3}}, "shares_within_0.3_eV_of_the_valence_band_top_percent": {"I 5p": 76, "the rest": 24}, "shares_within_0.3_eV_of_the_conduction_band_bottom_percent": {"I 5p": 3, "the rest": 97}, "shares_of_the_highest_filled_state_percent": {"I 5p": 79, "the rest": 21}, "shares_of_the_lowest_empty_state_percent": {"I 5p": 3, "the rest": 97}}, "structure": {"cell": {"a": 11.255, "c": 22.871}, "sites": [["Cs", "18f", -0.0007, 0.335, 0.0828], ["Hg", "6c", 0, 0, 0.3335], ["I", "18f", -0.0007, 0.332, 0.9166]], "relaxed_in": "r²SCAN+rVV10", "starting_structure": "a calculated one from the Alexandria database"}, "ground_state": {"method": "r²SCAN+rVV10", "program": "our DFT code", "energy_above_hull_meV_per_atom": 141, "magnetic_order": "none"}, "notes_on_the_results": {"notes": ["The highest energy at which Cs 5p holds most of the states is −7.06 eV, and the next band begins 2.35 eV above that.", "The rest of the states lies in shells that aren't named, such as most elements' outer s, or in no orbital, as between the atoms. At the conduction-band bottom it is so large that the named shells are a poor description. Most metals' empty p shells aren't projected on, so their neighbours' counts and shares take in part of that weight."]}, "run_times": {"this_property": ["Our DFT code, r²SCAN+rVV10 single point with density of states (14 atoms, 3×3×3 k-mesh, 7×7×7 k-mesh for the density of states): 78 s on 16 vCPUs (Intel Xeon)."]}}